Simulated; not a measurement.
{"formula": "MnRhIrAl", "space_group": "F-43m", "property": "Bader charges", "method": {"name": "r²SCAN, with Bader's analysis of the density", "program": "our DFT code", "known_error": "In our tests on over 100 crystals, our DFT code's and VASP's mean charges of an element differed by 0.01 e in the median, and by about 0.3 e at most, in perchlorates, where our DFT code's match a calculation with all the electrons."}, "notes": ["A Bader charge is not an oxidation state: in a salt it's usually smaller, and in an alloy it also counts how the atoms share the space.", "Our own script averages the atoms' charges, and gives any maximum of the density on a bond between two like atoms of a non-metal or metalloid to those atoms.", "Electrons between the atoms, as in an electride, count as an atom's unless the density has a maximum there.", "The values leave out spin–orbit coupling.", "The remaining notes are on the crystal's structure and ground state.", "r²SCAN can give a metal moments that are too large, or that the real one lacks, and can choose the wrong order."], "caution": "The crystal's structure or ground state is in some doubt; see the notes after the results.", "values": {"mean_charges_e": {"Mn": 0.93, "Rh": -1.11, "Ir": -1.92, "Al": 2.1}, "mean_basin_volumes_Å3": {"Mn": 9.5, "Rh": 18.1, "Ir": 22.1, "Al": 5.0}}, "structure": {"cell": {"a": 6.022}, "sites": [["Mn", "4a", 0, 0, 0], ["Rh", "4c", 0.25, 0.25, 0.25], ["Ir", "4d", 0.75, 0.75, 0.75], ["Al", "4b", 0.5, 0.5, 0.5]], "relaxed_in": "r²SCAN", "starting_structure": "a calculated one from the Alexandria database"}, "ground_state": {"method": "r²SCAN", "program": "our DFT code", "energy_above_hull_meV_per_atom": 20, "magnetic_order": "antiferromagnetic"}, "notes_on_the_results": {"notes": ["The remaining notes are on the crystal's structure and ground state.", "In its magnetic order, a distortion shifts atoms by up to 0.01 Å, which is averaged out in the structure that is given."]}, "run_times": {"this_property": ["Our DFT code, r²SCAN single point with Bader charges (8 atoms, 864 k-points, spin-polarised): 54 s on 4 vCPUs (Intel Xeon)."]}}